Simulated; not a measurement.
{"formula": "YIrSn", "space_group": "Pnma", "property": "relaxed structure and formation energy", "method": {"name": "r²SCAN", "program": "dft", "known_error": "On alloys and other crystals with few anions or none in our tests, it missed measured formation enthalpies by 0.05 eV per atom and volumes by 1.5% on average. Its competing phases and elements may have used one too. Put on one zero, their energies agreed within 0.13 meV per atom in nine of ten, but about one magnetic run in fifty ended in another state."}, "notes": ["A learned potential took the relaxation's first steps, and DFT finished it. No distortion of lower symmetry was looked for, except any that an order of spins or orbitals brings, so the crystal may be unstable against one.", "The values with spin–orbit coupling rest on a further run, with no atom moved. All the others leave it out.", "The hull is built from a list of measured and predicted phases of these elements, in the same method. Most of those were relaxed by a learned potential and then loosely by DFT, which in a few left the potential's cell as it was.", "In our tests the cohesive energies of 22 transition metals missed by 0.4 eV per atom on average, and a compound carries its elements' errors in proportion.", "The states at the Fermi level are averaged over about 0.1 eV.", "The formation energy is relative to hcp Y (ferromagnetic in r²SCAN, unlike the real metal; the moments lower it by about 40 meV per atom), fcc Ir and grey Sn.", "r²SCAN puts grey tin, the reference for Sn, about 0.1 eV per atom too far below white tin, the metal (against the real difference in Mehl et al., arXiv:2010.07168). So a metal's formation energy can be about 0.1 eV too high for each Sn atom, as our fit to measured intermetallics also finds, with a wide scatter. That changes its energy above the hull only where elemental Sn is a competing phase."], "values": {"formation_energy_eV_per_atom": -0.907, "energy_above_hull_meV_per_atom": 0, "cohesive_energy_eV_per_atom": 5.74, "band_gap_eV": 0.0, "states_at_fermi_level_per_eV_per_atom": 0.47, "unenhanced_sommerfeld_coefficient_mJ_per_K2_per_mol_of_atoms": 1.12, "density_g_per_cm3": 10.43, "volume_Å3_per_atom": 21.21, "magnetic_order": "none", "formation_energy_with_spin_orbit_eV_per_atom": -0.898, "band_gap_with_spin_orbit_eV": 0.0, "states_at_fermi_level_with_spin_orbit_per_eV_per_atom": 0.46, "dimensions_of_bonding": 3, "is_polar": false, "nearest_neighbours_Å": {"Ir–Sn": 2.69, "Y–Ir": 2.91}, "neighbours": {"Y": "5 Ir (1 at 2.91, 2 at 3.13 and 2 at 3.18 Å), 6 Sn at 3.23 to 3.29 Å and 2 Y at 3.63 Å", "Ir": "4 Sn (1 at 2.69, 2 at 2.71 and 1 at 2.77 Å) and 5 Y (1 at 2.91, 2 at 3.13 and 2 at 3.18 Å)", "Sn": "4 Ir (1 at 2.69, 2 at 2.71 and 1 at 2.77 Å) and 6 Y at 3.23 to 3.29 Å"}, "shortest_distances_of_other_pairs_Å": {"Sn–Sn": 3.45}, "lowest_mixture_of_other_formulas": [{"formula": "Y2IrSn2", "space_group": "C2/m", "share_of_atoms": 0.513, "formation_energy_eV_per_atom": -0.893, "structure_is_from": "OQMD"}, {"formula": "Y2Ir3Sn5", "space_group": "Cmc2_1", "share_of_atoms": 0.256, "formation_energy_eV_per_atom": -0.681, "structure_is_by_analogy": true}, {"formula": "YIr2", "space_group": "Fd-3m", "share_of_atoms": 0.231, "formation_energy_eV_per_atom": -0.872, "structure_is_from": "the Materials Project"}], "energy_above_that_mixture_meV_per_atom": -73}, "structure": {"cell": {"a": 6.998, "b": 4.549, "c": 7.995}, "sites": [["Y", "4c", 0.0204, 0.25, 0.1888], ["Ir", "4c", 0.2705, 0.25, 0.8973], ["Sn", "4c", 0.1654, 0.25, 0.5739]], "relaxed_in": "r²SCAN", "before_relaxation": {"source": "a calculated one from the Materials Project", "space_group": "Pnma", "cell": {"a": 6.996, "b": 4.554, "c": 7.993}, "sites": [["Y", "4c", 0.0194, 0.25, 0.1895], ["Ir", "4c", 0.2702, 0.25, 0.898], ["Sn", "4c", 0.1656, 0.25, 0.5742]]}}, "notes_on_the_results": {"notes": ["Another structure of this formula, one built by analogy with a form of TbIrSn, in space group P-62m, lies 3 meV per atom below the crystal, which counts as a tie, and has nearly the same volume.", "The relaxed crystal is itself among the listed phases, one from the Materials Project, and the Materials Project or the COD lists a sample in its space group.", "No lower state came from starting with parallel or opposed spins."]}, "run_times": {"relaxation_and_ground_state": ["r²SCAN single point, 8 runs (12 atoms): from 9 s (54 k-points, spin-polarised) to 42 s (144 k-points, spin-polarised, light settings) on 4 vCPUs (AMD EPYC), summing to 3.3 min.", "r²SCAN single point, 4 runs: from 11 s (12 atoms, 360 k-points) to 20 s (24 atoms, 72 k-points, spin-polarised, light settings) on 16 vCPUs (AMD EPYC), summing to 61 s.", "r²SCAN relaxation, 2 runs (12 atoms, 5 steps): 8 s (144 k-points) and 19 s (360 k-points) on 16 vCPUs (AMD EPYC).", "r²SCAN single point with band energies (12 atoms, 168 k-points, bands at 176 k-points): 14 s on 16 vCPUs (AMD EPYC).", "r²SCAN single point with density of states (12 atoms, 108 k-points, 864-point k-mesh for the density of states): 12 s on 16 vCPUs (AMD EPYC).", "r²SCAN+SOC single point with density of states (12 atoms, 108 k-points, 864-point k-mesh for the density of states): 40 s on 16 vCPUs (AMD EPYC).", "Together these used 54 vCPU-minutes."]}}